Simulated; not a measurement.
{"material": "amorphous Ti₀.₇Al₀.₃O₁.₁₃N₀.₄₈ on GaN", "family": "amorphous insulators on GaN and silicon carbide", "design": {"channel": "GaN", "host": "Ti", "guest": "Al", "share": 0.3, "nitrogen": 0.3}, "what": "one cell of amorphous Ti₀.₇Al₀.₃O₁.₁₃N₀.₄₈", "formula": "Al13Ti30N21O48", "method": "Quenched from the melt with the learned potential PET-MAD, which also gave the vibrations, and relaxed with its cell in r²SCAN (our DFT code). The gap with vibrations is from one snapshot, so its difference from the gap at rest is noisy. A gap is at Γ. It passes over one filled level for every 20 anions, and up to as many empty ones that are spread over fewer than ten atoms. The optical permittivity is from r²SCAN in VASP.", "check_against_measurements": {"summary": "Barriers for holes were compared with 18 photoemission values from three groups, mostly of simple oxides on GaN. A change of insulator within one group's values was 0.63 eV off, against 1.03 eV for predicting no change, but among the metal oxides alone it was hardly better than predicting no change. Barriers for electrons failed the same check (1.6 eV off, no better than no change), and oxynitrides, the interface's own dipole and the other properties are unchecked.", "properties": {"barrier for holes": {"bar": "missed, with an error in a change of 0.63 eV, where 0.5 was allowed and predicting no change gives 1.03", "least_change_taken_as_resolved": "0.65 eV"}}, "failed": {"barrier for electrons": "an error in a change of 1.63 eV, against a bar of 0.50 and 1.60 for predicting no change"}}, "known_limit": "Against 12 measured cases on GaN and SiC, ten of this method's conduction edges were within about 0.8 eV, as often high as low. MgO's was about 3 eV too low, and that of an oxide of Al and Ti 1.5 eV too high. So a change in the barrier for electrons between insulators was no better than predicting none.", "caveats": ["By our own rule, a cell is partly crystallised if its cations' strongest Bragg peak is over half a perfect crystal's. Glassy ones have 0.15 to 0.4 of it, and some lie between.", "The hybrid's gaps of these glasses can miss those of real films by about 2 eV either way. Silica's is 9.9 eV against a measured 8.9 (Afanas'ev and Stesmans, 2000), and MgO's barriers on GaN are 2.3 eV for holes and 0.1 for electrons, against a measured 1.2 and 2.8 (Supardan and colleagues, 2019)."], "quench_ps": 14.7, "partly_crystallised": false, "gap_ev": {"r2scan": 2.394, "hse06": 3.337, "dielectric_dependent_pbe0": 3.479, "dielectric_dependent_pbe0_with_vibrations": 3.297}, "cations": {"Al": {"anions_around": 4.692, "median_bond_angstrom": 1.849}, "Ti": {"anions_around": 5.633, "median_bond_angstrom": 1.98}}, "largest_force_left_ev_angstrom": 0.026, "structure_from_learned_potential": {"lattice_angstrom": [[10.863, 0.0, 0.0], [0.0, 10.863, 0.0], [0.0, 0.0, 10.863]], "sites_fractional": [["Al", 0.6676, 0.5583, 0.4913], ["N", 0.7545, 0.6999, 0.5456], ["Ti", 0.0446, 0.701, 0.9373], ["O", 0.6584, 0.8212, 0.8489], ["Ti", 0.6596, 0.6501, 0.2514], ["Al", 0.417, 0.1967, 0.7152], ["Al", 0.3276, 0.3247, 0.969], ["N", 0.6909, 0.2859, 0.995], ["O", 0.5039, 0.8058, 0.624], ["N", 0.0184, 0.5461, 0.2675], ["O", 0.6669, 0.5075, 0.16], ["Ti", 0.6513, 0.7556, 0.685], ["Ti", 0.5494, 0.2768, 0.4394], ["O", 0.6727, 0.7696, 0.0957], ["O", 0.8981, 0.4176, 0.9151], ["N", 0.4232, 0.965, 0.4649], ["O", 0.5928, 0.4225, 0.5463], ["Ti", 0.7633, 0.4269, 0.0468], ["O", 0.3401, 0.2056, 0.4187], ["Al", 0.043, 0.2068, 0.4293], ["O", 0.5554, 0.997, 0.151], ["O", 0.7586, 0.5145, 0.3674], ["Al", 0.1742, 0.2195, 0.7177], ["Ti", 0.4304, 0.792, 0.4021], ["N", 0.3679, 0.8613, 0.2528], ["O", 0.4421, 0.2329, 0.0544], ["O", 0.5407, 0.3007, 0.7802], ["O", 0.1602, 0.325, 0.0259], ["N", 0.772, 0.1773, 0.7079], ["O", 0.7336, 0.5734, 0.9462], ["Ti", 0.1709, 0.4593, 0.1644], ["Ti", 0.2583, 0.8806, 0.9172], ["O", 0.3045, 0.8761, 0.7513], ["O", 0.1344, 0.2739, 0.5518], ["O", 0.8729, 0.4157, 0.6551], ["Ti", 0.0258, 0.9258, 0.4049], ["Al", 0.0365, 0.4347, 0.591], ["O", 0.8687, 0.9557, 0.342], ["Ti", 0.6645, 0.1946, 0.8378], ["N", 0.9052, 0.6704, 0.7946], ["N", 0.981, 0.1232, 0.0252], ["N", 0.962, 0.88, 0.5595], ["Ti", 0.4092, 0.5391, 0.2488], ["Al", 0.0618, 0.4058, 0.9164], ["O", 0.0012, 0.5998, 0.5398], ["N", 0.1969, 0.0285, 0.9672], ["Al", 0.9492, 0.7013, 0.2233], ["Ti", 0.1244, 0.6139, 0.3908], ["Ti", 0.0257, 0.0273, 0.8872], ["Ti", 0.5605, 0.9981, 0.5864], ["O", 0.2713, 0.1419, 0.1988], ["Ti", 0.2646, 0.4915, 0.7424], ["N", 0.2563, 0.6132, 0.2693], ["O", 0.9563, 0.3602, 0.4487], ["Ti", 0.8204, 0.5216, 0.7906], ["Ti", 0.5263, 0.4618, 0.7024], ["Al", 0.8966, 0.2029, 0.1425], ["O", 0.1364, 0.056, 0.4391], ["Ti", 0.745, 0.8555, 0.4282], ["O", 0.1895, 0.499, 0.5214], ["N", 0.5953, 0.8317, 0.3391], ["O", 0.7548, 0.1436, 0.197], ["O", 0.4904, 0.6593, 0.1634], ["O", 0.8744, 0.9624, 0.8206], ["N", 0.1158, 0.3936, 0.7536], ["N", 0.9262, 0.7331, 0.0553], ["O", 0.8762, 0.3651, 0.1701], ["O", 0.3589, 0.3572, 0.6302], ["N", 0.6598, 0.0326, 0.4292], ["O", 0.9772, 0.1726, 0.283], ["N", 0.4327, 0.8682, 0.9719], ["N", 0.3446, 0.4267, 0.135], ["O", 0.4103, 0.5845, 0.6683], ["O", 0.2884, 0.1157, 0.6452], ["Ti", 0.1337, 0.0882, 0.1122], ["N", 0.7165, 0.9186, 0.6209], ["Ti", 0.9211, 0.7228, 0.617], ["Ti", 0.5214, 0.0144, 0.3185], ["Ti", 0.794, 0.1172, 0.3612], ["O", 0.1999, 0.762, 0.0439], ["O", 0.1134, 0.9475, 0.205], ["O", 0.5214, 0.1762, 0.5709], ["Ti", 0.3649, 0.2674, 0.2354], ["O", 0.3574, 0.4594, 0.8737], ["O", 0.1003, 0.544, 0.0], ["O", 0.8081, 0.7314, 0.2964], ["O", 0.1883, 0.3525, 0.3033], ["O", 0.0464, 0.1212, 0.7504], ["O", 0.0831, 0.8508, 0.8651], ["O", 0.9091, 0.1395, 0.5127], ["Al", 0.2898, 0.0694, 0.4931], ["Ti", 0.5938, 0.1681, 0.0992], ["O", 0.2838, 0.7482, 0.5001], ["N", 0.5314, 0.1985, 0.2783], ["Ti", 0.8604, 0.0219, 0.6697], ["N", 0.0704, 0.771, 0.3325], ["Ti", 0.2099, 0.8048, 0.2074], ["O", 0.7266, 0.2676, 0.4392], ["Ti", 0.4981, 0.832, 0.1213], ["Al", 0.5498, 0.9452, 0.8807], ["Ti", 0.3222, 0.7389, 0.663], ["Al", 0.8249, 0.2769, 0.5754], ["N", 0.6548, 0.5685, 0.7263], ["O", 0.4243, 0.4034, 0.3719], ["O", 0.6346, 0.0651, 0.9523], ["O", 0.2029, 0.6507, 0.7536], ["Al", 0.8938, 0.4414, 0.3194], ["O", 0.519, 0.0519, 0.7564], ["O", 0.5407, 0.6161, 0.3896], ["Ti", 0.2794, 0.3607, 0.4761], ["Ti", 0.7709, 0.736, 0.9659], ["O", 0.3024, 0.2296, 0.8344]]}, "structure_after_r2scan": {"lattice_angstrom": [[10.922, 0.229, -0.091], [0.229, 11.123, -0.019], [-0.091, -0.019, 10.656]], "sites_fractional": [["Al", 0.6671, 0.5569, 0.5142], ["N", 0.7579, 0.7067, 0.5478], ["Ti", 0.0389, 0.7094, 0.9324], ["O", 0.6595, 0.8244, 0.8533], ["Ti", 0.6604, 0.6449, 0.2663], ["Al", 0.4183, 0.2022, 0.7142], ["Al", 0.3318, 0.3368, 0.9638], ["N", 0.6942, 0.2858, 0.9985], ["O", 0.5027, 0.8001, 0.6187], ["N", 0.0103, 0.5455, 0.2647], ["O", 0.6894, 0.5154, 0.1631], ["Ti", 0.6522, 0.7615, 0.6845], ["Ti", 0.5524, 0.2807, 0.4431], ["O", 0.667, 0.7635, 0.1018], ["O", 0.8991, 0.4193, 0.9134], ["N", 0.4281, 0.9716, 0.4639], ["O", 0.5909, 0.4167, 0.5497], ["Ti", 0.7691, 0.4247, 0.0434], ["O", 0.3305, 0.2033, 0.412], ["Al", 0.0393, 0.1977, 0.4387], ["O", 0.5495, 0.9963, 0.1525], ["O", 0.7579, 0.5153, 0.3839], ["Al", 0.1783, 0.2234, 0.719], ["Ti", 0.4389, 0.7966, 0.4117], ["N", 0.3649, 0.8439, 0.2555], ["O", 0.4451, 0.2378, 0.0527], ["O", 0.5407, 0.2998, 0.7808], ["O", 0.1662, 0.3427, 0.0177], ["N", 0.7685, 0.1775, 0.7084], ["O", 0.7304, 0.5711, 0.9406], ["Ti", 0.1713, 0.4662, 0.157], ["Ti", 0.2611, 0.8732, 0.9203], ["O", 0.3033, 0.8693, 0.752], ["O", 0.1346, 0.2738, 0.5505], ["O", 0.8685, 0.4128, 0.6531], ["Ti", 0.0276, 0.9221, 0.4029], ["Al", 0.0309, 0.4305, 0.5862], ["O", 0.8706, 0.9521, 0.3363], ["Ti", 0.6661, 0.1965, 0.8435], ["N", 0.9001, 0.6692, 0.7925], ["N", 0.9896, 0.1213, 0.0291], ["N", 0.9534, 0.8781, 0.5567], ["Ti", 0.406, 0.539, 0.2495], ["Al", 0.0616, 0.418, 0.9109], ["O", 0.9947, 0.5929, 0.5375], ["N", 0.1999, 0.0199, 0.9706], ["Al", 0.9433, 0.7016, 0.2225], ["Ti", 0.1166, 0.6078, 0.3883], ["Ti", 0.0328, 0.0312, 0.8844], ["Ti", 0.5594, 0.004, 0.5914], ["O", 0.2678, 0.1519, 0.1888], ["Ti", 0.2585, 0.4932, 0.7254], ["N", 0.2487, 0.608, 0.2658], ["O", 0.9551, 0.3546, 0.4457], ["Ti", 0.8164, 0.5252, 0.7864], ["Ti", 0.5188, 0.4626, 0.7072], ["Al", 0.8998, 0.2015, 0.1439], ["O", 0.1344, 0.0499, 0.4491], ["Ti", 0.7492, 0.8574, 0.4281], ["O", 0.1876, 0.4945, 0.5213], ["N", 0.597, 0.833, 0.34], ["O", 0.759, 0.1435, 0.1935], ["O", 0.494, 0.6523, 0.1717], ["O", 0.8805, 0.9716, 0.8189], ["N", 0.1156, 0.4, 0.7482], ["N", 0.9209, 0.7403, 0.0532], ["O", 0.8794, 0.3591, 0.1724], ["O", 0.3605, 0.3564, 0.6248], ["N", 0.6701, 0.0313, 0.4311], ["O", 0.9761, 0.1626, 0.2888], ["N", 0.4359, 0.868, 0.975], ["N", 0.3485, 0.4315, 0.1284], ["O", 0.4069, 0.5815, 0.6559], ["O", 0.2937, 0.121, 0.6452], ["Ti", 0.1377, 0.0749, 0.1205], ["N", 0.7105, 0.9197, 0.6277], ["Ti", 0.9209, 0.7216, 0.6142], ["Ti", 0.5317, 0.0164, 0.3241], ["Ti", 0.7992, 0.1139, 0.3598], ["O", 0.2003, 0.7584, 0.0437], ["O", 0.1191, 0.9419, 0.2204], ["O", 0.5231, 0.1779, 0.5704], ["Ti", 0.3656, 0.269, 0.2278], ["O", 0.3658, 0.4617, 0.8569], ["O", 0.0952, 0.5546, 0.9932], ["O", 0.8063, 0.7292, 0.3013], ["O", 0.1929, 0.3615, 0.2949], ["O", 0.056, 0.1304, 0.7556], ["O", 0.0831, 0.852, 0.8621], ["O", 0.9083, 0.1387, 0.5191], ["Al", 0.2893, 0.0713, 0.4918], ["Ti", 0.594, 0.1657, 0.1036], ["O", 0.2858, 0.7555, 0.4941], ["N", 0.5309, 0.1971, 0.2799], ["Ti", 0.8521, 0.0208, 0.6664], ["N", 0.0647, 0.7649, 0.3339], ["Ti", 0.2098, 0.7924, 0.2113], ["O", 0.7264, 0.2635, 0.4358], ["Ti", 0.4972, 0.8289, 0.1297], ["Al", 0.5504, 0.9496, 0.8881], ["Ti", 0.3213, 0.7365, 0.6586], ["Al", 0.8207, 0.2759, 0.5779], ["N", 0.6519, 0.5693, 0.7087], ["O", 0.4232, 0.3991, 0.3681], ["O", 0.6359, 0.067, 0.9554], ["O", 0.1992, 0.6513, 0.7388], ["Al", 0.8898, 0.4426, 0.32], ["O", 0.5134, 0.0518, 0.7593], ["O", 0.5425, 0.6196, 0.4042], ["Ti", 0.2758, 0.355, 0.4665], ["Ti", 0.7626, 0.731, 0.9718], ["O", 0.3052, 0.2369, 0.8345]]}, "run_times": ["r²SCAN and HSE06 on the channel's crystal in our DFT code (4 atoms): 11 s on 16 vCPUs (Intel Xeon).", "melt, quench and vibrations of the glass with PET-MAD, 6 runs (112 atoms): 1,492 to 2,085 s each on 4 vCPUs (AMD EPYC, Intel Xeon).", "r²SCAN relaxation of the glass in our DFT code, 6 runs (112 atoms): 224 to 932 s each on 16 vCPUs (Intel Xeon).", "levels of the glass in our DFT code, once with HSE06 and twice with dielectric-dependent PBE0, 6 runs (112 atoms): 419 to 773 s each on 16 vCPUs (Intel Xeon).", "melt and quench of the insulator on the channel with PET-MAD, 10 runs (296 atoms): 1,299 to 1,741 s each on 16 vCPUs (AMD EPYC).", "r²SCAN relaxation of the stack in our DFT code, 10 runs (386 atoms): 446 to 1,219 s each on 16 vCPUs (Intel Xeon)."]}